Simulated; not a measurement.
{"formula": "AuIn", "space_group": "Pnma", "property": "electric field gradients and quadrupole couplings", "method": {"name": "r²SCAN", "program": "dft", "known_error": "These runs use's own PAW data, which differ from the ground state's."}, "notes": ["The gradients are for atoms at rest. Vzz is the tensor's principal value of largest size. A coupling is the size of eQVzz/h, for the isotope's tabulated quadrupole moment Q (Stone, IAEA, INDC(NDS)-0833, 2021).", "Spin–orbit coupling is left out, which can move the gradients at and beside Au and In. In our tests it moved some heavy elements' by next to nothing, and Bi's in Bi₂Se₃ by over half."], "caution": "Some of these results are doubtful; see the notes after them.", "values": {"sites": {"Au": {"Vzz_1e21_V_per_m2": -7.88, "asymmetry": 0.71, "Vzz_axis": "at 63° to its shortest bond (to In)", "isotope": "197Au", "quadrupole_coupling_size_MHz": 104, "highest_NQR_line_MHz": 56.3}, "In": {"Vzz_1e21_V_per_m2": -3.67, "asymmetry": 0.19, "isotope": "115In", "quadrupole_coupling_size_MHz": 68.5, "highest_NQR_line_MHz": 11.4}}}, "structure": {"cell": {"a": 6.933, "b": 3.937, "c": 6.23}, "sites": [["Au", "4c", 0.0188, 0.25, 0.1751], ["In", "4c", 0.182, 0.25, 0.5922]], "relaxed_in": "r²SCAN", "starting_structure": "a calculated one from the Alexandria database"}, "ground_state": {"method": "r²SCAN", "program": "dft", "energy_above_hull_meV_per_atom": 16, "magnetic_order": "none"}, "notes_on_the_results": {"notes": ["By Löwdin's projections in the DFT code, Au's d orbitals hold 9.64 electrons, and dxy + dx²−y² − (dxz + dyz)/2 − dz² is 0.00, with z along the axis of Vzz. These counts move charge from anions to cations, so they compare only between sites with like neighbours, and to about 0.03 electron. A positive imbalance makes Vzz more positive, but uneven p orbitals, which aren't counted, often outweigh it.", "The gradient at Au is less sure than the known error says. Those of linear gold(I) were 11 to 38% too small, and those of square-planar gold(III) up to 1.9 mm/s off, most of all where the measured one is near zero.", "At In, a coarser mesh of k-points may change the gradient by up to a quarter, or by 0.04 × 10²¹ V/m² where it is small.", "The remaining notes are on the crystal's structure and ground state.", "The crystal lies 16 meV per atom above another structure of this formula, one from our own calculations in space group Cmcm."]}, "run_times": {"this_property": ["r²SCAN single point with electric field gradients (8 atoms, 2,340 k-points): 69 s on 4 vCPUs (Intel Xeon).", "r²SCAN single point with electric field gradients on a coarser k-mesh as a check (8 atoms, 1,120 k-points): 65 s on 4 vCPUs (Intel Xeon).", "r²SCAN single point (8 atoms, 540 k-points): 51 s on 4 vCPUs (Intel Xeon).", "Together these used 12 vCPU-minutes."]}}